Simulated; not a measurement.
{"formula": "Bi2MnBr8", "space_group": "C2/m", "property": "Bader charges", "method": {"name": "r²SCAN+U+rVV10 (U = 1.7 eV on Mn), with Bader's analysis of the density", "program": "our DFT code", "known_error": "In our tests on over 100 crystals, our DFT code's and VASP's mean charges of an element differed by 0.01 e in the median, and by about 0.3 e at most, in perchlorates, where our DFT code's match a calculation with all the electrons."}, "notes": ["Sites are numbered by element in the order of the structure's list, and are given only where an element's atoms differ by 0.05 e or more.", "A Bader charge is not an oxidation state: in a salt it's usually smaller, and in an alloy it also counts how the atoms share the space.", "Our own script averages the atoms' charges, and gives any maximum of the density on a bond between two like atoms of a non-metal or metalloid to those atoms.", "The values leave out spin–orbit coupling.", "The remaining notes are on the crystal's structure and ground state.", "In our tests on five chlorides and bromides, the gap in r²SCAN with a U was up to 1.5 eV too narrow.", "With spin–orbit coupling a gap in r²SCAN+U+rVV10 is usually too narrow, so it needn't be nearer the real one than the gap without.", "r²SCAN+U+rVV10 can choose the wrong magnetic order, or give one to a crystal that really has none."], "caution": "The crystal's structure or ground state is in some doubt; see the notes after the results.", "values": {"mean_charges_e": {"Bi": 1.52, "Mn": 1.35, "Br": -0.55}, "charges_of_unlike_sites_e": {"Br1": -0.47, "Br2": -0.58, "Br3": -0.51, "Br4": -0.64}, "mean_basin_volumes_Å3": {"Bi": 21.7, "Mn": 12.2, "Br": 34.3}}, "structure": {"cell": {"a": 18.685, "b": 3.888, "c": 9.104, "beta": 88.29}, "sites": [["Bi", "4i", 0.3422, 0, 0.7234], ["Mn", "2a", 0, 0, 0], ["Br", "4i", 0.0961, 0, 0.4731], ["Br", "4i", 0.1449, 0, 0.0241], ["Br", "4i", 0.2733, 0, 0.309], ["Br", "4i", 0.4939, 0, 0.2028]], "relaxed_in": "r²SCAN+U+rVV10 (U = 1.7 eV on Mn)", "starting_structure": "a calculated one from the Alexandria database"}, "ground_state": {"method": "r²SCAN+U+rVV10", "program": "our DFT code", "energy_above_hull_meV_per_atom": 27, "magnetic_order": "ferromagnetic", "kind_of_order_is_decided_in_this_method": false}, "notes_on_the_results": {"notes": ["The remaining notes are on the crystal's structure and ground state.", "The magnetic order is undecided, since the lowest states are too close to rank with confidence."]}, "run_times": {"this_property": ["Our DFT code, r²SCAN+U+rVV10 single point with Bader charges (11 atoms, 150 k-points, spin-polarised): 58 s on 16 vCPUs (Intel Xeon)."]}}